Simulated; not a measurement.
{"material": "amorphous SiO₂/largely crystalline HfO₂ with an oxide layer of 75% V and 25% Lu", "family": "dipole layers between amorphous silica and largely crystalline hafnia", "design": {"dopant": "Lu", "codopant": "V", "share": 75}, "added_cations_1e14_per_cm2": {"Lu": 1.81, "V": 5.44}, "method": "Learned potentials made this structure. NEP89 quenched the two films, and PET-MAD relaxed them, and then, with every mass set to 25 u, melted the middle of the stack at 5000 K, held it at 3200 K for 4.5 ps, cooled it to 1400 K in 9 ps and then to 100 K, and relaxed it. r²SCAN at 500 eV (PAW, Γ point, dipole correction) then relaxed it for up to 12 steps, towards 0.12 eV/Å. Atoms tagged 0 stayed where the potentials put them, and those tagged 2 moved as one body. The undoped stacks' and crystalline oxides' values were calculated beforehand in the DFT code, with the same PAW files. A threshold shift is the vacuum step of a blank, which is the same stack with a layer of HfO₂, less this stack's.", "check_against_measurements": "This method missed its check: for six elements, differences between mean shifts were 0.32 V off, where 0.25 was allowed and predicting no change gives 0.44. That supports a large change's direction, and not its size. The other quantities are unchecked. No measured shift was compared for Lu. No measured shift was compared for V.", "limits": "There is no silicon channel, gate metal or fixed charge, and the layer was put at the interface by hand. The potentials have no explicit long-range electrostatics. PET-MAD's energies favour large dipoles more than r²SCAN's do, so it probably exaggerates differences between layers. The slab's free faces can set its gap. The melt's height is fixed by an assumed volume for each oxide, which the added thickness mostly repeats.", "note": "This is one small glass. Its step scatters from glass to glass by 0.6 to 1.2 V, depending on the layer, so only the mean of many is a prediction. A state's shares are as the DFT code divides it among the atoms, and another division would give other shares.", "zero_of_the_shifts": "The blank only adds HfO₂ to HfO₂, which should shift nothing, yet its vacuum step lies 0.26 ± 0.05 V from that of the stack with no layer, for an unknown cause. So the zero of these shifts is unsure by about that much, and those from the blank were mostly more negative than the measured ones. This layer's mean shift is negative from the blank and positive from the stack with no layer, so the calculation doesn't show which way it moves a threshold.", "threshold_shift_of_all_cells_V": {"mean": -0.112, "standard_error": 0.066, "cells": 127, "mean_from_the_stack_with_no_layer": 0.15}, "r2SCAN": {"vacuum_step_hafnia_less_silica_eV": -2.544, "slab_gap_eV": 1.348, "highest_filled_state_shares": {"Si": 0.03, "O": 0.89, "Hf": 0.0, "V": 0.0, "Lu": 0.07}, "lowest_empty_state_shares": {"Si": 0.0, "O": 0.21, "Hf": 0.02, "V": 0.77, "Lu": 0.0}, "threshold_shift_V": 0.749, "largest_force_left_eV_per_angstrom": 0.104, "dopants": {"Lu": {"effective_coordination_number": 4.73, "oxygen_bond_angstrom": 2.157, "share_of_its_oxygens_on_Si": 0.3, "share_of_its_oxygens_on_Hf": 0.3}, "V": {"effective_coordination_number": 3.77, "oxygen_bond_angstrom": 1.717, "share_of_its_oxygens_on_Si": 0.22, "share_of_its_oxygens_on_Hf": 0.48}}, "Si_O_Si_bridges": 44, "oxygens_on_one_Si": 8, "O_O_bonds": 0}, "structure_from_the_learned_potentials": {"cell_angstrom": [10.5, 10.5, 30.0], "elements": "Si O O Si O O Si O O O O O O O O O O O Si Si O Si O O O O Si Si O O Si O O Si Si O Si O Si Si O O O O Si Si O O O O O O O Si Si O O O Si Si Si O O Si O O O Si O O O Si O O O O Hf O O O O Hf O O O O Hf O O O O O O Hf O Hf O O Hf O O O O Hf Hf Hf Hf Hf O Hf Hf Hf Hf O Hf Hf Hf O Hf O O O O Hf O Hf O O O O O O O O O O Hf O O Hf O Hf O O O O O O O O V O O O V V O Lu O V Lu V O O O O V O O O", "tags": "00100110100011011001000010011011101100100111100001101101110010010111010111121121111211222212122221221222112121112122112211122111221212221122211211111111111111111111111111", "positions_angstrom": [[9.808, 4.388, 6.165], [6.827, 3.411, 7.959], [9.737, 6.7, 12.16], [0.954, 9.727, 6.613], [6.502, 7.398, 5.617], [4.714, 6.665, 10.16], [2.957, 4.483, 9.34], [2.878, 5.903, 8.521], [8.577, 7.707, 9.953], [0.759, 0.532, 5.627], [5.803, 4.938, 6.169], [9.678, 7.114, 7.621], [5.254, 5.528, 12.452], [3.575, 1.975, 13.247], [9.866, 4.404, 7.78], [3.392, 8.579, 9.219], [9.042, 1.362, 12.522], [4.779, 7.23, 7.454], [6.358, 0.833, 6.601], [8.13, 0.005, 12.652], [8.28, 4.0, 5.771], [10.03, 7.358, 6.058], [0.396, 3.266, 5.673], [7.738, 0.859, 7.5], [6.243, 4.22, 10.417], [0.888, 8.255, 5.932], [6.811, 3.658, 6.363], [9.578, 8.066, 11.232], [5.75, 9.794, 9.596], [4.859, 0.7, 7.317], [10.381, 3.925, 9.27], [3.046, 6.946, 12.344], [4.416, 3.953, 14.752], [3.263, 0.778, 7.751], [5.813, 3.265, 9.209], [3.196, 4.721, 10.927], [3.914, 7.117, 8.797], [10.159, 9.804, 7.635], [4.886, 2.65, 13.934], [6.037, 6.415, 6.812], [4.265, 3.652, 8.778], [1.05, 0.17, 19.066], [6.128, 1.78, 9.734], [1.503, 3.801, 9.158], [4.023, 6.023, 11.517], [0.844, 1.93, 6.478], [7.196, 6.24, 7.971], [6.655, 10.052, 5.62], [10.175, 5.834, 5.491], [1.038, 1.743, 12.337], [9.72, 5.092, 10.192], [2.39, 1.992, 7.041], [0.522, 8.619, 10.884], [6.87, 0.388, 10.072], [7.415, 8.677, 6.014], [8.873, 9.145, 12.24], [9.99, 2.593, 10.227], [3.382, 0.691, 9.348], [9.21, 0.554, 8.147], [8.287, 7.394, 8.389], [10.117, 2.391, 11.862], [6.299, 2.237, 5.756], [8.869, 8.301, 5.37], [4.14, 9.85, 9.965], [10.222, 1.77, 7.677], [7.823, 4.97, 12.258], [4.565, 5.442, 19.121], [6.342, 4.43, 12.007], [7.6, 8.695, 7.656], [8.5, 0.277, 9.635], [2.43, 9.941, 7.281], [9.352, 5.183, 11.784], [8.106, 5.437, 18.812], [1.15, 7.813, 18.737], [6.206, 8.065, 20.566], [6.286, 9.089, 24.619], [6.237, 4.096, 19.113], [2.825, 5.488, 20.957], [2.788, 9.092, 24.621], [9.744, 0.424, 21.028], [9.747, 6.16, 20.896], [2.897, 4.096, 19.197], [9.728, 8.088, 16.762], [4.532, 6.686, 22.617], [5.978, 9.681, 16.862], [1.86, 7.419, 16.104], [4.531, 2.688, 24.193], [9.784, 6.65, 24.578], [1.034, 9.411, 22.808], [2.784, 3.837, 24.63], [1.049, 5.088, 19.214], [6.282, 1.396, 24.564], [7.497, 1.366, 16.222], [2.785, 0.026, 23.087], [1.026, 1.441, 22.608], [6.286, 0.027, 23.091], [4.53, 1.436, 22.607], [10.065, 5.736, 17.233], [9.786, 0.03, 23.094], [9.786, 9.094, 24.625], [3.078, 4.428, 17.135], [4.535, 9.409, 22.802], [8.035, 1.44, 22.611], [4.536, 7.942, 24.197], [1.001, 1.576, 20.502], [8.084, 1.566, 20.475], [1.032, 2.688, 24.198], [1.136, 1.073, 17.175], [6.279, 3.837, 24.62], [1.186, 6.642, 20.494], [7.85, 6.757, 20.471], [9.878, 3.964, 18.593], [8.037, 7.943, 24.198], [6.362, 2.763, 20.694], [6.282, 5.277, 23.097], [2.783, 5.278, 23.103], [4.492, 6.927, 20.428], [2.775, 2.748, 20.736], [1.035, 7.945, 24.203], [9.782, 1.398, 24.568], [6.377, 5.467, 20.88], [2.771, 0.241, 20.965], [4.584, 2.893, 18.928], [9.784, 5.28, 23.104], [8.038, 6.689, 22.616], [2.754, 9.55, 19.244], [7.821, 0.358, 18.774], [4.511, 0.177, 19.116], [8.035, 4.163, 22.811], [8.038, 9.411, 22.805], [9.889, 2.662, 17.093], [2.785, 6.65, 24.574], [7.419, 6.727, 16.283], [2.78, 1.395, 24.559], [1.034, 4.164, 22.816], [6.288, 6.647, 24.568], [6.206, 9.531, 19.066], [4.413, 8.22, 18.631], [4.53, 4.16, 22.805], [8.033, 2.691, 24.198], [9.782, 3.84, 24.63], [4.567, 1.631, 20.522], [2.578, 10.04, 17.164], [1.03, 6.691, 22.62], [9.835, 0.232, 16.912], [6.012, 3.065, 12.848], [7.868, 7.972, 18.721], [9.878, 2.9, 20.339], [5.398, 1.492, 14.956], [4.918, 9.445, 14.616], [0.635, 7.213, 17.163], [7.98, 2.85, 18.681], [2.765, 8.018, 20.65], [6.88, 0.253, 11.679], [4.494, 4.829, 16.28], [2.036, 1.285, 13.7], [10.096, 3.902, 12.485], [2.175, 8.754, 12.128], [1.587, 1.777, 15.264], [8.46, 6.865, 17.435], [4.005, 8.5, 16.393], [6.106, 10.415, 15.217], [5.916, 4.322, 17.076], [3.781, 9.82, 11.497], [6.367, 0.22, 20.886], [7.507, 10.26, 14.156], [8.584, 1.349, 17.373], [4.535, 6.482, 16.01], [2.031, 10.132, 13.794], [1.408, 2.624, 18.553]]}, "structure_after_r2SCAN": {"cell_angstrom": [10.5, 10.5, 30.0], "elements": "Si O O Si O O Si O O O O O O O O O O O Si Si O Si O O O O Si Si O O Si O O Si Si O Si O Si Si O O O O Si Si O O O O O O O Si Si O O O Si Si Si O O Si O O O Si O O O Si O O O O Hf O O O O Hf O O O O Hf O O O O O O Hf O Hf O O Hf O O O O Hf Hf Hf Hf Hf O Hf Hf Hf Hf O Hf Hf Hf O Hf O O O O Hf O Hf O O O O O O O O O O Hf O O Hf O Hf O O O O O O O O V O O O V V O Lu O V Lu V O O O O V O O O", "tags": "00100110100011011001000010011011101100100111100001101101110010010111010111121121111211222212122221221222112121112122112211122111221212221122211211111111111111111111111111", "positions_angstrom": [[9.808, 4.388, 6.165], [6.827, 3.411, 7.959], [9.931, 6.81, 12.13], [0.954, 9.727, 6.613], [6.502, 7.398, 5.617], [4.739, 6.67, 10.137], [2.981, 4.493, 9.344], [2.878, 5.903, 8.521], [8.61, 7.716, 9.951], [0.759, 0.532, 5.627], [5.803, 4.938, 6.169], [9.678, 7.114, 7.621], [5.317, 5.58, 12.404], [3.935, 2.044, 13.174], [9.866, 4.404, 7.78], [3.434, 8.595, 9.232], [9.314, 1.414, 12.484], [4.779, 7.23, 7.454], [6.358, 0.833, 6.601], [8.356, 0.106, 12.58], [8.28, 4.0, 5.771], [10.03, 7.358, 6.058], [0.396, 3.266, 5.673], [7.738, 0.859, 7.5], [6.294, 4.3, 10.352], [0.888, 8.255, 5.932], [6.811, 3.658, 6.363], [9.685, 8.126, 11.142], [5.801, 9.833, 9.671], [4.859, 0.7, 7.317], [10.444, 3.979, 9.24], [3.104, 7.004, 12.331], [4.692, 4.126, 14.685], [3.263, 0.778, 7.751], [5.82, 3.291, 9.206], [3.21, 4.761, 10.931], [3.914, 7.117, 8.797], [10.159, 9.804, 7.635], [5.182, 2.818, 13.879], [6.037, 6.415, 6.812], [4.265, 3.652, 8.778], [1.546, 0.649, 18.955], [6.128, 1.825, 9.785], [1.551, 3.791, 9.125], [4.059, 6.058, 11.501], [0.844, 1.93, 6.478], [7.196, 6.24, 7.971], [6.655, 10.052, 5.62], [10.175, 5.834, 5.491], [1.29, 2.002, 12.249], [9.89, 5.196, 10.162], [2.39, 1.992, 7.041], [0.617, 8.671, 10.729], [6.906, 0.451, 10.111], [7.415, 8.677, 6.014], [9.026, 9.219, 12.164], [10.041, 2.682, 10.218], [3.402, 0.698, 9.349], [9.21, 0.554, 8.147], [8.287, 7.394, 8.389], [10.291, 2.522, 11.827], [6.299, 2.237, 5.756], [8.869, 8.301, 5.37], [4.177, 9.872, 9.97], [10.222, 1.77, 7.677], [7.925, 5.218, 12.11], [5.067, 5.932, 18.989], [6.476, 4.577, 11.915], [7.6, 8.695, 7.656], [8.524, 0.322, 9.647], [2.43, 9.941, 7.281], [9.488, 5.311, 11.734], [8.583, 5.943, 18.654], [1.585, 8.271, 18.571], [6.701, 8.572, 20.427], [6.791, 9.644, 24.475], [6.724, 4.594, 18.939], [3.325, 6.012, 20.81], [3.293, 9.647, 24.477], [10.238, 0.944, 20.882], [10.239, 6.654, 20.765], [3.386, 4.59, 19.067], [10.195, 8.538, 16.552], [5.038, 7.241, 22.473], [6.447, 10.05, 16.791], [2.339, 7.844, 15.951], [5.036, 3.243, 24.049], [10.289, 7.205, 24.434], [1.54, 9.966, 22.664], [3.29, 4.392, 24.486], [1.535, 5.57, 19.082], [6.787, 1.95, 24.42], [8.031, 1.803, 16.011], [3.29, 0.581, 22.944], [1.532, 1.996, 22.464], [6.792, 0.582, 22.947], [5.036, 1.991, 22.463], [10.528, 6.203, 17.092], [10.291, 0.585, 22.95], [10.291, 9.649, 24.482], [3.536, 4.92, 17.02], [5.041, 9.964, 22.658], [8.54, 1.994, 22.468], [5.041, 8.497, 24.054], [1.505, 2.09, 20.354], [8.585, 2.087, 20.316], [1.537, 3.243, 24.054], [1.598, 1.51, 17.045], [6.784, 4.392, 24.477], [1.67, 7.136, 20.342], [8.348, 7.262, 20.325], [10.382, 4.431, 18.408], [8.542, 8.498, 24.054], [6.868, 3.287, 20.529], [6.788, 5.832, 22.953], [3.288, 5.833, 22.959], [4.979, 7.426, 20.282], [3.275, 3.268, 20.612], [1.54, 8.5, 24.059], [10.288, 1.953, 24.424], [6.877, 5.99, 20.738], [3.281, 0.766, 20.823], [5.072, 3.381, 18.79], [10.29, 5.835, 22.96], [8.543, 7.244, 22.472], [3.255, 10.051, 19.111], [8.277, 0.866, 18.63], [5.01, 0.66, 18.982], [8.54, 4.718, 22.667], [8.544, 9.966, 22.661], [10.401, 3.101, 16.938], [3.29, 7.204, 24.43], [7.845, 7.2, 16.176], [3.286, 1.95, 24.415], [1.539, 4.719, 22.672], [6.793, 7.202, 24.424], [6.697, 10.021, 18.942], [4.881, 8.674, 18.513], [5.035, 4.715, 22.662], [8.538, 3.246, 24.054], [10.287, 4.394, 24.486], [5.068, 2.134, 20.376], [3.048, 10.47, 17.042], [1.536, 7.246, 22.476], [10.311, 0.661, 16.823], [6.315, 3.211, 12.805], [8.38, 8.475, 18.575], [10.365, 3.404, 20.172], [5.77, 1.768, 14.975], [5.28, 9.737, 14.547], [1.089, 7.671, 16.998], [8.475, 3.345, 18.492], [3.233, 8.526, 20.503], [7.028, 0.375, 11.727], [4.918, 5.194, 16.076], [2.323, 1.47, 13.556], [10.158, 4.014, 12.477], [2.187, 8.806, 12.105], [1.962, 2.083, 15.095], [8.926, 7.351, 17.291], [4.411, 8.81, 16.296], [6.486, 10.691, 15.152], [6.345, 4.757, 16.904], [3.821, 9.852, 11.507], [6.863, 0.747, 20.756], [7.883, 10.432, 14.15], [9.063, 1.815, 17.207], [4.973, 6.833, 15.72], [2.159, 10.332, 13.714], [1.91, 3.099, 18.416]]}, "run_times": ["melt and quench of 2 cells with the learned potential PET-MAD, 64 runs (170 atoms): 2,165 to 5,495 s each on 4 vCPUs (AMD EPYC, Intel Xeon).", "r²SCAN relaxation, 128 runs (170 atoms): 115 to 897 s each on 16 vCPUs (AMD EPYC, Intel Xeon).", "HSE06 single point, 4 runs (170 atoms): 672 to 1,406 s each on 16 vCPUs (AMD EPYC, Intel Xeon)."]}